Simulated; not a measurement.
{"formula": "MnPd2Au9", "space_group": "P4/mmm", "property": "Mössbauer parameters", "of": {"nucleus": "197Au"}, "method": {"name": "r²SCAN", "program": "dft", "known_error": "Those of linear gold(I) were 11 to 38% too small, and those of square-planar gold(III) up to 1.9 mm/s off, most of all where the measured one is near zero. These runs use the DFT code's usual PAW data, as the ground state did."}, "notes": ["The hyperfine field rests on the calculated magnetic order, leaves out its orbital and dipolar parts, which can be as large, and isn't given as a value. It has hardly been tested at this nucleus, and may be several times off.", "Spin–orbit coupling is left out, which can move the gradients at and beside Au. In our tests it moved some heavy elements' by next to nothing, and Bi's in Bi₂Se₃ by over half.", "The gradients are those of the magnetic state, whose order, uneven filling of the orbitals or slight distortion can give a site a gradient or an asymmetry that the structure's symmetry forbids.", "The remaining notes are on the crystal's structure and ground state.", "r²SCAN can give a metal moments that are too large, or that the real one lacks, and can choose the wrong order."], "caution": "Some of these results are doubtful; see the notes after them.", "values": {"sites": {"Au1": {"isomer_shift_mm_per_s": null, "quadrupole_splitting_mm_per_s": -0.78, "Vzz_1e21_V_per_m2": -7.34, "asymmetry": 0, "Vzz_axis": "along c", "contact_hyperfine_field_T": null}, "Au2": {"isomer_shift_mm_per_s": null, "quadrupole_splitting_mm_per_s": 0.29, "Vzz_1e21_V_per_m2": 2.73, "asymmetry": 0.25, "Vzz_axis": "at right angles to c", "contact_hyperfine_field_T": null}, "Au3": {"isomer_shift_mm_per_s": null, "quadrupole_splitting_mm_per_s": 0.4, "Vzz_1e21_V_per_m2": 3.74, "asymmetry": 0, "Vzz_axis": "along c", "contact_hyperfine_field_T": null}, "Au4": {"isomer_shift_mm_per_s": null, "quadrupole_splitting_mm_per_s": -0.17, "Vzz_1e21_V_per_m2": -1.48, "asymmetry": 0.72, "Vzz_axis": "at right angles to c", "contact_hyperfine_field_T": null}}}, "structure": {"cell": {"a": 4.09, "c": 12.11}, "sites": [["Mn", "1a", 0, 0, 0], ["Pd", "2g", 0, 0, 0.3337], ["Au", "1c", 0.5, 0.5, 0], ["Au", "2e", 0, 0.5, 0.5], ["Au", "2h", 0.5, 0.5, 0.3337], ["Au", "4i", 0, 0.5, 0.1659]], "relaxed_in": "r²SCAN", "starting_structure": "a calculated one from the Alexandria database"}, "ground_state": {"method": "r²SCAN", "program": "dft", "energy_above_hull_meV_per_atom": 24, "magnetic_order": "ferromagnetic"}, "notes_on_the_results": {"notes": ["The parameters are for atoms at rest. Velocities are for the γ ray of 77.3 keV. The splitting has the sign of eQVzz, for the ground level's tabulated quadrupole moment Q of +547 mb (Stone, IAEA, INDC(NDS)-0833, 2021). A site's number counts its element's sites in the structure's order.", "At Au1 the isomer shift comes out as +0.91 mm/s.", "At Au1 the calculation gives a contact hyperfine field of −74.3 T, counted as positive along the crystal's net spin moment.", "At Au2 the isomer shift comes out as −0.32 mm/s.", "At Au2, a coarser mesh of k-points changes the quadrupole splitting by 0.03 mm/s.", "At Au2 the calculation gives a contact hyperfine field of +16.1 T, counted as positive along the crystal's net spin moment.", "At Au3 the isomer shift comes out as −0.32 mm/s.", "At Au3 the calculation gives a contact hyperfine field of +21.7 T, counted as positive along the crystal's net spin moment.", "At Au4 the isomer shift comes out as +0.44 mm/s.", "At Au4, a coarser mesh of k-points changes the quadrupole splitting by 0.01 mm/s.", "At Au4 the calculation gives a contact hyperfine field of −51.2 T, counted as positive along the crystal's net spin moment.", "By Löwdin's projections in the DFT code, Au1's d orbitals hold 9.74 electrons, and dxy + dx²−y² − (dxz + dyz)/2 − dz² is −0.01, with z along the axis of Vzz; Au2's d orbitals hold 9.76 electrons, and dxy + dx²−y² − (dxz + dyz)/2 − dz² is +0.01, with z along the axis of Vzz; Au3's d orbitals hold 9.76 electrons, and dxy + dx²−y² − (dxz + dyz)/2 − dz² is +0.01, with z along the axis of Vzz. These counts move charge from anions to cations, so they compare only between sites with like neighbours, and to about 0.03 electron. A positive imbalance makes Vzz more positive, but uneven p orbitals, which aren't counted, often outweigh it.", "The isomer shift is against a source in Pt, from the density at the nucleus by a straight line that is fitted to the measured shifts of 12 sites. It misses those by nearly a fifth of their range, so the shift isn't given as a value."]}, "run_times": {"this_property": ["r²SCAN single point with electric field gradients (12 atoms, 968 k-points, spin-polarised): 66 s on 16 vCPUs (Intel Xeon).", "r²SCAN single point with electric field gradients on a coarser k-mesh as a check (12 atoms, 432 k-points, spin-polarised): 2.2 min on 4 vCPUs (Intel Xeon).", "r²SCAN single point (12 atoms, 576 k-points, spin-polarised): 57 s on 16 vCPUs (Intel Xeon).", "Together these used 42 vCPU-minutes."]}}